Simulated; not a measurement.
{"formula": "Mg6Pt5Ga", "space_group": "Immm", "property": "relaxed structure and formation energy", "method": {"name": "r²SCAN", "program": "our DFT code", "known_error": "On alloys and other crystals with few anions or none in our tests, it missed measured formation enthalpies by 0.05 eV per atom and volumes by 1.5% on average. Its competing phases and elements may have used any of our builds. Put on one zero, their energies agreed within 0.13 meV per atom in nine of ten, but about one magnetic run in fifty ended in another state."}, "notes": ["A learned potential took the relaxation's first steps, and DFT finished it. No distortion of lower symmetry was looked for, except any that an order of spins or orbitals brings, so the crystal may be unstable against one.", "The values with spin–orbit coupling rest on a further run, with no atom moved. All the others leave it out. In our tests on six compounds, our DFT code and VASP differed by 0.01 eV per atom on average in the coupling's effect on the formation energy.", "The hull is built from a list of measured and predicted phases of these elements, in the same method. Most of those were relaxed by a learned potential and then loosely by DFT, which in a few left the potential's cell as it was.", "In our tests the cohesive energies of 22 transition metals missed by 0.4 eV per atom on average, and a compound carries its elements' errors in proportion.", "The states at the Fermi level are averaged over about 0.1 eV.", "A label such as Mg1 counts that element's sites, in the structure's order.", "The formation energy is relative to hcp Mg, fcc Pt and α-Ga.", "Our list of phases has no other structure of this formula, so none was compared."], "structure": {"cell": {"a": 4.16, "b": 7.63, "c": 11.97}, "sites": [["Mg", "4g", 0, 0.2202, 0], ["Mg", "8l", 0, 0.2684, 0.3291], ["Pt", "2b", 0, 0.5, 0.5], ["Pt", "4i", 0, 0, 0.1802], ["Pt", "4j", 0.5, 0, 0.3547], ["Ga", "2c", 0.5, 0.5, 0]], "relaxed_in": "r²SCAN", "before_relaxation": {"source": "a calculated one from the Alexandria database", "space_group": "Immm", "cell": {"a": 4.206, "b": 7.697, "c": 12.064}, "sites": [["Mg", "4g", 0, 0.2191, 0], ["Mg", "8l", 0, 0.2693, 0.3287], ["Pt", "2b", 0, 0.5, 0.5], ["Pt", "4i", 0, 0, 0.1809], ["Pt", "4j", 0.5, 0, 0.3559], ["Ga", "2c", 0.5, 0.5, 0]]}}, "values": {"formation_energy_eV_per_atom": -0.777, "energy_above_hull_meV_per_atom": 68, "cohesive_energy_eV_per_atom": 4.24, "band_gap_eV": 0.0, "states_at_fermi_level_per_eV_per_atom": 0.28, "unenhanced_sommerfeld_coefficient_mJ_per_K2_per_mol_of_atoms": 0.65, "density_g_per_cm3": 10.41, "volume_Å3_per_atom": 15.83, "magnetic_order": "none", "formation_energy_with_spin_orbit_eV_per_atom": -0.746, "band_gap_with_spin_orbit_eV": 0.0, "states_at_fermi_level_with_spin_orbit_per_eV_per_atom": 0.27, "dimensions_of_bonding": 3, "is_polar": false, "nearest_neighbours_Å": {"Mg–Pt": 2.67, "Pt–Ga": 2.71}, "neighbours": {"Mg1": "6 Pt (2 at 2.67, 2 at 2.73 and 2 at 2.75 Å), 4 Mg at 2.92 Å and 2 Ga at 2.98 Å", "Mg2": "7 Pt at 2.70 to 2.93 Å, 4 Mg (2 at 2.83 and 2 at 2.92 Å) and 1 Ga at 2.89 Å [cuboctahedron]", "Pt1": "8 Mg (4 at 2.67 and 4 at 2.70 Å) and 4 Pt at 3.00 Å [cuboctahedron]", "Pt2": "8 Mg (2 at 2.72 and 6 at 2.73 Å) and 4 Pt (2 at 2.95 and 2 at 3.00 Å) [cuboctahedron]", "Pt3": "2 Ga at 2.71 Å, 8 Mg (2 at 2.75, 2 at 2.82 and 4 at 2.93 Å) and 2 Pt at 2.95 Å [cuboctahedron]", "Ga": "4 Pt at 2.71 Å and 8 Mg (4 at 2.89 and 4 at 2.98 Å) [cuboctahedron]"}, "lowest_mixture_of_other_formulas": [{"formula": "MgPt", "space_group": "P4/mmm", "share_of_atoms": 0.667, "formation_energy_eV_per_atom": -0.912, "structure_is_by_analogy": true}, {"formula": "Mg2PtGa", "space_group": "P6_3/mmc", "share_of_atoms": 0.333, "formation_energy_eV_per_atom": -0.709, "structure_is_from": "OQMD"}], "energy_above_that_mixture_meV_per_atom": 68}, "notes_on_the_results": {"notes": ["No lower state came from starting with parallel spins."]}, "run_times": {"relaxation_and_ground_state": ["The learned potential PET-MAD, first guess at the structure, which DFT may not use (12 atoms): 13 s on 4 vCPUs (AMD EPYC).", "Our DFT code, r²SCAN single point, 4 runs (12 atoms): from 7 s (189 k-points, light settings) to 13 s (189 k-points, spin-polarised, light settings) on 4 vCPUs (AMD EPYC), summing to 40 s.", "Our DFT code, r²SCAN single point (12 atoms, 540 k-points): 10 s on 16 vCPUs (AMD EPYC).", "Our DFT code, r²SCAN relaxation (12 atoms, 225 k-points, 10 steps): 16 s on 16 vCPUs (AMD EPYC).", "Our DFT code, r²SCAN single point with band energies (12 atoms, 288 k-points, bands at 193 k-points): 14 s on 16 vCPUs (Intel Xeon).", "Our DFT code, r²SCAN single point with density of states (12 atoms, 128 k-points, 1,024-point k-mesh for the density of states): 12 s on 16 vCPUs (Intel Xeon).", "Our DFT code, r²SCAN+SOC single point with density of states (12 atoms, 128 k-points, 1,024-point k-mesh for the density of states): 48 s on 16 vCPUs (Intel Xeon).", "Together these used 30 vCPU-minutes."]}}